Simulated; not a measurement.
{"formula": "AgAlP2Se6", "space_group": "C2", "property": "Seebeck coefficient against doping and temperature", "of": {"carriers": "electrons"}, "method": {"name": "Boltzmann equation at a constant relaxation time, on HSE06's bands with spin–orbit coupling, as our own script fitted them to its levels and r²SCAN's", "program": "The DFT code and BoltzTraP2 26.3.1", "known_error": "In our only tests with gaps over 1 eV in r²SCAN, on three oxides and TiCoSb, whose gaps reach 2.2 eV, it fell short of all 14 measured coefficients, typically by a third."}, "notes": ["BoltzTraP2 interpolated the bands from 201 k-points that symmetry leaves distinct, and misses further points near the edges by about 3 meV.", "Each mass is that of one parabolic band with as many electrons and the same conductivity or Seebeck coefficient.", "The values without an axis are for grains of all orientations side by side. In so low a symmetry the axes are the conductivity's principal ones, which are found anew at each doping and temperature.", "While one sign of carrier conducts, the coefficient depends on how the relaxation time changes with energy, and not on its length. The second set of values has scattering in proportion to the density of states, which in doped crystals missed measurements by more, nearly always falling short, and sometimes had the wrong sign.", "Doping only moves the Fermi level in the static crystal's bands, which is crude at 10²¹ per cm³. Phonon drag and polarons are left out, and whether the crystal can be so doped or so heated isn't calculated.", "The remaining notes are on the crystal's structure and ground state.", "r²SCAN+rVV10 puts Cu's and Ag's filled d levels too high, so such a compound's gap is typically 0.6 to 1.1 eV too narrow, and can close."], "structure": {"cell": {"a": 6.341, "b": 10.994, "c": 7.059, "beta": 106.72}, "sites": [["Ag", "2a", 0, 0, 0], ["Al", "2a", 0, 0.6662, 0], ["P", "4c", 0.0528, 0.3334, 0.1644], ["Se", "4c", 0.2189, 0.5093, 0.2535], ["Se", "4c", 0.225, 0.6756, 0.7502], ["Se", "4c", 0.2465, 0.8146, 0.2508]], "relaxed_in": "r²SCAN+rVV10", "starting_structure": "a calculated one from the Materials Project"}, "values": {"net_doping_per_cm3": [1e+18, 1e+19, 1e+20, 1e+21], "seebeck_coefficient_microvolt_per_K": {"300 K": [-326, -148, -43, -60], "600 K": [-427, -238, -112, -92], "900 K": [-525, -334, -186, -115]}, "seebeck_coefficient_with_scattering_by_density_of_states_microvolt_per_K": {"300 K": [-272, -103, -6, 41], "600 K": [-362, -174, -24, 85], "900 K": [-431, -237, -68, 62]}, "seebeck_coefficient_by_axis_microvolt_per_K": {"best conducting": {"300 K": [-326, -148, -44, -62], "600 K": [-429, -240, -117, -96], "900 K": [-531, -339, -193, -120]}, "second": {"300 K": [-326, -148, -42, -64], "600 K": [-426, -237, -109, -96], "900 K": [-524, -332, -184, -120]}, "third": {"300 K": [-326, -147, -43, -36], "600 K": [-424, -234, -103, -58], "900 K": [-512, -319, -165, -77]}}, "conductivity_over_relaxation_time_1e18_per_ohm_m_s": {"300 K": [0.11, 1.0, 8.1, 36], "600 K": [0.096, 0.93, 7.0, 31], "900 K": [0.07, 0.67, 5.2, 26]}, "conductivity_over_relaxation_time_by_axis_1e18_per_ohm_m_s": {"best conducting": {"300 K": [0.14, 1.3, 11, 52], "600 K": [0.12, 1.2, 9.2, 44], "900 K": [0.092, 0.89, 7.1, 37]}, "second": {"300 K": [0.14, 1.3, 10, 42], "600 K": [0.12, 1.2, 8.7, 37], "900 K": [0.088, 0.85, 6.5, 32]}, "third": {"300 K": [0.048, 0.46, 3.5, 13], "600 K": [0.042, 0.41, 3.0, 11], "900 K": [0.03, 0.29, 2.1, 8.5]}}, "fermi_level_above_the_conduction_band_bottom_eV": {"300 K": [-0.03, 0.05, 0.24, 0.45], "600 K": [-0.12, 0.01, 0.2, 0.42], "900 K": [-0.26, -0.08, 0.13, 0.37]}, "conductivity_mass_in_electron_masses": {"300 K": [0.26, 0.27, 0.35, 0.79], "600 K": [0.29, 0.3, 0.4, 0.92], "900 K": [0.41, 0.42, 0.54, 1.1]}, "seebeck_mass_in_electron_masses": {"300 K": [0.27, 0.28, 0.31, 2.0], "600 K": [0.3, 0.31, 0.44, 1.6], "900 K": [0.43, 0.44, 0.61, 1.4]}, "highest_power_factor_over_relaxation_time_1e10_W_per_m_K2_s": {"300 K": 13, "600 K": 26, "900 K": 34}, "doping_at_that_power_factor_per_cm3": {"300 K": 9e+20, "600 K": 1e+21, "900 K": 1e+21}, "seebeck_coefficient_at_that_power_factor_microvolt_per_K": {"300 K": -63, "600 K": -93, "900 K": -117}, "with_a_coefficient_of_at_least_100_microvolt_per_K": {"highest_power_factor_over_relaxation_time_1e10_W_per_m_K2_s": {"300 K": 2.3, "600 K": 25}, "doping_at_that_power_factor_per_cm3": {"300 K": 1e+19, "600 K": 7e+20}, "seebeck_coefficient_at_that_power_factor_microvolt_per_K": {"300 K": -135, "600 K": -100}}, "gap_of_these_bands_eV": 1.99}, "ground_state": {"method": "r²SCAN+rVV10", "program": "dft", "energy_above_hull_meV_per_atom": 0, "magnetic_order": "none"}, "notes_on_the_results": {"notes": ["The bands are r²SCAN's, corrected by a fit to HSE06's own levels at 38 k-points. Near the edges the fit misses a point that is left out of it by about 3 meV, on average.", "The bands have a gap of 1.99 eV, against a gap of 1.48 eV in r²SCAN with spin–orbit coupling.", "Within 0.3 eV of their bottom, the conduction bands have minima at Γ (one valley).", "The highest power factor is sought among the dopings of 10¹⁷ to 10²¹ per cm³ that give the coefficient the carriers' own sign, and leave the Fermi level within 0.5 eV of the gap. At 300 and 600 K its coefficient is under 100 μV/K in size, so the carriers' own conduction of heat would leave a poor thermoelectric."]}, "run_times": {"this_property": ["r²SCAN single point, 2 runs (10 atoms): 11 s (45 k-points) and 34 s (180 k-points) on 4 vCPUs (AMD EPYC).", "r²SCAN single point with band energies (10 atoms, 45 k-points, bands at 108 k-points): 12 s on 16 vCPUs (AMD EPYC).", "r²SCAN single point with band energies, 2 runs (10 atoms, 45 k-points): 12 s (bands at 10 k-points) and 15 s (bands at 20 k-points) on 4 vCPUs (AMD EPYC).", "r²SCAN+SOC single point with band energies, 6 runs (10 atoms, 45 k-points): from 11 s (bands at 8 k-points) to 77 s (bands at 64 k-points) on 16 vCPUs, summing to 3.2 min.", "Gaussian-process model of a hybrid's correction to the bands, 3 runs: 1 to 2 s each on 4 vCPUs (AMD EPYC), summing to 5 s.", "HSE06+SOC single point with band energies, 2 runs (10 atoms, 18 k-points, light settings): 2.1 min (bands at 12 k-points) and 2.2 min (bands at 18 k-points) on 16 vCPUs (AMD EPYC).", "BoltzTraP2, band interpolation and Boltzmann transport (10 atoms, 14 bands, 201 irreducible k-points): 7 s on 4 vCPUs (AMD EPYC).", "BoltzTraP2, band interpolation and search for valleys (10 atoms, 14 bands, 201 irreducible k-points): 4 s on 4 vCPUs (AMD EPYC).", "Together these used 2.2 vCPU-hours."]}}